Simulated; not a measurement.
{"formula": "Y3ScSn2", "space_group": "Ibam", "property": "plasma frequency and Fermi velocity", "method": {"name": "r²SCAN", "program": "The DFT code and BoltzTraP2 26.3.1", "known_error": "In our tests on 28 metals, its plasma frequencies missed the measured ones by 13% in the median and were mostly too high, most of all in the magnets Fe and FeSn, at 1.7 and 2.6 times the measured."}, "notes": ["BoltzTraP2 interpolated the bands from 787 irreducible k-points. The sums over the Fermi surface are at 300 K, without spin–orbit coupling. The plasma frequency is Drude's, unscreened. All electrons are taken to have one mean free path λ, which isn't calculated. Correlations that make electrons heavier are left out.", "These are the figures of the magnetic order that is given, and can change much with that order."], "caution": "The crystal's structure or ground state is in some doubt; see the notes after the results.", "values": {"plasma_frequency_eV": 1.8, "rms_fermi_velocity_1e5_m_per_s": 2.36, "resistivity_times_mean_free_path_1e-16_ohm_m2": 38.7, "lowest_plasma_frequency_eV": 1.7, "highest_plasma_frequency_eV": 1.92, "resistivity_times_mean_free_path_along_best_axis_1e-16_ohm_m2": 34.3, "resistivity_times_mean_free_path_along_worst_axis_1e-16_ohm_m2": 44.7, "spin_polarisation_of_current_percent": -7}, "structure": {"cell": {"a": 6.351, "b": 16.607, "c": 6.336}, "sites": [["Y", "4a", 0, 0, 0.25], ["Y", "8j", 0.2508, 0.1734, 0], ["Sc", "4b", 0.5, 0, 0.25], ["Sn", "8j", 0.243, 0.3648, 0]], "relaxed_in": "r²SCAN", "starting_structure": "a calculated one from the Alexandria database"}, "ground_state": {"method": "r²SCAN", "program": "dft", "energy_above_hull_meV_per_atom": 47, "magnetic_order": "ferromagnetic", "kind_of_order_is_decided_in_this_method": false}, "notes_on_the_results": {"notes": ["The plasma frequency is 1.92 eV along c, 1.77 along a and 1.70 along b, with a root mean square of 1.80.", "The resistivity times λ is 34.3 × 10⁻¹⁶ Ω m² along c, 38.4 along a and 44.7 along b, with a harmonic mean of 38.7.", "The mean plasma frequency is 1.23 eV for the majority spin and 1.31 eV for the minority spin, which add in squares. In these sums the two spins have 0.35 and 0.27 states per eV and atom, with root-mean-square velocities of 2.15 and 2.61 × 10⁵ m/s. With one relaxation time, the current's spin polarisation is 7%, in favour of the minority spin.", "The remaining notes are on the crystal's structure and ground state.", "The magnetic order is undecided, since the lowest states are too close to rank with confidence. DFT often gives a metal weak moments that the real one lacks, so this one's may not be real."]}, "run_times": {"this_property": ["r²SCAN single point with band energies, 7 runs (12 atoms, 256 k-points, spin-polarised): from 31 s (bands at 48 k-points) to 1.9 min (bands at 787 k-points) on 16 vCPUs (AMD EPYC), summing to 7.8 min.", "BoltzTraP2, band interpolation and Boltzmann transport, 4 runs (12 atoms): from 3 s (18 bands, 48 irreducible k-points) to 8 s (19 bands, 787 irreducible k-points) on 4 vCPUs (AMD EPYC), summing to 19 s.", "Together these used 2.1 vCPU-hours."]}}